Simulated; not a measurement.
{"formula": "CoPS3", "space_group": "C2/m", "property": "relaxed structure and ground state", "method": {"name": "r²SCAN", "program": "VASP 6.6.1", "in_general": "The crystal is relaxed with density functional theory in VASP, a plane-wave PAW code, using r²SCAN, a meta-GGA functional, with spin. DFT starts from a learned potential's guess (PET-MAD or PET-OMat) where that lies near the starting structure, and from the starting structure too where the guess goes far. A few collinear magnetic orders are tried wherever a moment survives, and the relaxation keeps the starting symmetry unless such an order lowers it. All this is at 0 K, for perfectly ordered crystals, without zero-point energy, spin–orbit coupling, a Hubbard U or long-range dispersion forces. VASP gives the energies, forces and stresses, and our own optimiser moves the atoms and the cell, with the stress corrected for the finite cutoff."}, "caution": "Some of these results are doubtful; see the notes after them.", "structure": {"cell": {"a": 5.915, "b": 10.226, "c": 6.87, "beta": 106.98}, "sites": [["Co", "4g", 0, 0.1662, 0], ["P", "4i", 0.4431, 0, 0.8347], ["S", "4i", 0.2439, 0, 0.2338], ["S", "8j", 0.2524, 0.1682, 0.7669]], "relaxed_in": "r²SCAN", "starting_structure": "a calculated one from the Materials Project", "before_relaxation": {"space_group": "C2/m", "cell": {"a": 5.77, "b": 9.993, "c": 6.86, "beta": 106.34}, "sites": [["Co", "4g", 0, 0.1667, 0], ["P", "4i", 0.4443, 0, 0.8357], ["S", "4i", 0.2189, 0, 0.2182], ["S", "8j", 0.25, 0.1773, 0.7826]]}}, "values": {"volume_Å3_per_atom": 19.87, "density_g_per_cm3": 3.11, "formation_energy_eV_per_atom": -0.371, "cohesive_energy_eV_per_atom": 3.75, "band_gap_eV": 0.88, "least_direct_gap_eV": 0.93, "magnetic_order": "antiferromagnetic", "net_spin_moment_μB_per_formula_unit": 0.0, "largest_atomic_spin_moment_μB": 2.46}, "notes_on_the_results": {"notes": ["Relaxed CoPS₃: space group C2/m, 10 atoms in the primitive cell, 19.87 Å³ per atom, 3.11 g/cm³", "Neighbours: Co has 6 S at 2.49 Å [CoS₆ octahedron, angles 86 to 94°]. P has 3 S (2 at 2.03 and 1 at 2.04 Å) and 1 P at 2.17 Å. S1 has 1 P at 2.04 Å and 2 Co at 2.49 Å. S2 has 1 P at 2.03 Å and 2 Co at 2.49 Å. The shortest Co–Co distance is 3.40 Å.", "The strongest bonds, judged by their lengths, form layers, and the shortest contact between those is P–S at 3.95 Å.", "Formation energy: −0.371 eV per atom, from ferromagnetic fcc Co (space group Fm-3m, lower in r²SCAN than its usual form), black P (space group Cmce; measured enthalpies usually start from red P or else from white P, which lies higher) and orthorhombic S₈ (space group Fddd).", "Magnetism: antiferromagnetic, with no net moment. Spins are parallel out to 3.40 Å, and opposed in half of the Co–Co pairs at 3.42 Å. The spins form (110) layers 1.6 to 3.3 Å apart, two up and two down. The moments within atomic spheres, whose radii are about 0.4 of each atom's shortest bond and so grow with it, are Co ±2.46; S1 ±0.06; S2 ±0.06 and 0.00 μB.", "This is the lowest state found from 27 collinear starts. On one structure close to the final one, rougher runs with fewer k-points give the states these energies in meV per Co, by the share of Co–Co pairs that are opposed: this order (none at 3.40 Å, half at 3.42 Å, all at 6.82 Å and 1/4 at 6.86 Å), −35; none at 3.40 Å, half at 3.42 Å, all at 6.82 Å and 3/4 at 6.86 Å, −35; all at 3.40 Å, none at 3.42 Å, all at 6.82 Å and all at 6.86 Å, −34; all at 3.40 Å, all at 3.42 Å, all at 6.82 Å and half at 6.86 Å, −25; parallel, 0. With each relaxed and with the full k-points, this state lies 35 meV per Co below parallel spins. The list leaves out further states, from −3.7 up.", "This order shifts atoms by up to 0.02 Å, which is averaged out in the structure above.", "Band gap (r²SCAN): 0.88 eV, indirect. The least direct gap is 0.93 eV. That is in the zone of the magnetic cell, which is twice as large as the crystal's primitive cell and folds its bands."]}, "run_times": {"this_calculation": ["The learned potential PET-OMat, first guess at the structure, which DFT may not use (10 atoms): 9 s on 4 vCPUs (AMD EPYC).", "VASP, r²SCAN single point, 6 runs (10 atoms, light settings): from 3.9 min (24 k-points, spin-polarised) to 14 min (108 k-points, spin-polarised) on 4 vCPUs (AMD EPYC), summing to 57 min.", "VASP, r²SCAN single point, 31 runs (spin-polarised, light settings): from 2.8 min (10 atoms, 144 k-points) to 1.7 h (20 atoms, 90 k-points) on 16 vCPUs, summing to 9.4 h.", "The learned potential PET-OMat, finite-difference Hessian to precondition DFT's relaxation, 12 runs: from 9 s (10 atoms) to 14 s (20 atoms) on 4 vCPUs, summing to 2.2 min.", "VASP, r²SCAN relaxation, 9 runs (spin-polarised): from 7.7 min (10 atoms, 100 k-points, 3 steps) to 50 min (20 atoms, 30 k-points, 7 steps) on 16 vCPUs, summing to 3.6 h.", "VASP, r²SCAN relaxation, 3 runs (20 atoms, spin-polarised): from 26 min (60 k-points, 3 steps) to 2.3 h (140 k-points, 7 steps) on 32 vCPUs, summing to 4.2 h.", "VASP, r²SCAN single point with band energies (20 atoms, 60 k-points, bands at 253 k-points, spin-polarised): 47 min on 32 vCPUs (AMD EPYC).", "Together these used 372 vCPU-hours."]}}